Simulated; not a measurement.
{"formula": "CaNi3As2", "space_group": "C2/m", "property": "electric field gradients and quadrupole couplings", "method": {"name": "r²SCAN", "program": "our DFT code", "known_error": "In our tests on 74 crystals, 83 quadrupole couplings of various elements lay typically 10% from the measured ones, and within 25% four times in five, though small ones can be far off."}, "notes": ["The gradients are for atoms at rest. Vzz is the tensor's principal value of largest size. A coupling is the size of eQVzz/h, for the isotope's tabulated quadrupole moment Q (Stone, IAEA, INDC(NDS)-0833, 2021). A site's number counts its element's sites in the structure's order."], "caution": "Some of these results are doubtful; see the notes after them.", "structure": {"cell": {"a": 14.739, "b": 3.812, "c": 7.196, "beta": 114.06}, "sites": [["Ca", "4i", 0.15, 0, 0.064], ["Ni", "4i", 0.0463, 0, 0.3862], ["Ni", "4i", 0.3144, 0, 0.5556], ["Ni", "4i", 0.4102, 0, 0.3422], ["As", "4i", 0.1913, 0, 0.6818], ["As", "4i", 0.4774, 0, 0.803]], "relaxed_in": "r²SCAN", "starting_structure": "a calculated one from the Alexandria database"}, "values": {"sites": {"Ca": {"Vzz_1e21_V_per_m2": -0.9, "asymmetry": 0.35, "isotope": "43Ca", "quadrupole_coupling_size_MHz": 0.893, "highest_NQR_line_MHz": 0.189}, "Ni1": {"Vzz_1e21_V_per_m2": -2.8, "asymmetry": 0.49, "isotope": "61Ni", "quadrupole_coupling_size_MHz": 11.0, "highest_NQR_line_MHz": 5.7}, "Ni2": {"Vzz_1e21_V_per_m2": 1.29, "asymmetry": 0.24, "isotope": "61Ni", "quadrupole_coupling_size_MHz": 5.07, "highest_NQR_line_MHz": 2.56}, "Ni3": {"Vzz_1e21_V_per_m2": -1.75, "asymmetry": 0.64, "isotope": "61Ni", "quadrupole_coupling_size_MHz": 6.86, "highest_NQR_line_MHz": 3.65}, "As1": {"Vzz_1e21_V_per_m2": -4.05, "asymmetry": 0.62, "Vzz_axis": "at 19° to its shortest bond (to Ni)", "isotope": "75As", "quadrupole_coupling_size_MHz": 30.4, "highest_NQR_line_MHz": 16.2}, "As2": {"Vzz_1e21_V_per_m2": 14.8, "asymmetry": 0.16, "Vzz_axis": "at 57° to its shortest bond (to Ni)", "isotope": "75As", "quadrupole_coupling_size_MHz": 111, "highest_NQR_line_MHz": 55.9}}}, "ground_state": {"method": "r²SCAN", "program": "our DFT code", "energy_above_hull_meV_per_atom": 41, "magnetic_order": "none"}, "notes_on_the_results": {"notes": ["By Löwdin's projections, As1's p orbital along the axis of Vzz holds 1.36 electrons, and the two across it 1.30 each on average; As2's p orbital along the axis of Vzz holds 1.13 electrons, and the two across it 1.37 each on average. These counts move charge from anions to cations, so they compare only between sites with like neighbours, and to about 0.03 electron. In our tests such counts followed large changes of a gradient, but not always those of about 10%.", "The gradient at Ni1, Ni2 and Ni3 is less sure than the known error says. In our repeats of gradients over 0.3 × 10²¹ V/m² that passed our other checks, our DFT code's and VASP's sizes differed by over a quarter at 17 of 48 sites of Ni and 12 of 44 of Ir, against 4% of all others.", "At Ca, Ni1, Ni2 and Ni3, a coarser mesh of k-points may change the gradient by up to a quarter, or by 0.04 × 10²¹ V/m² where it is small.", "The remaining notes are on the crystal's structure and ground state.", "The crystal lies 41 meV per atom above another structure of this formula, one from Alexandria in space group C2/m too but with its atoms arranged differently."]}, "run_times": {"this_property": ["Our DFT code, r²SCAN single point with electric field gradients, 2 runs (12 atoms): 15 s (525 k-points) and 48 s (1,080 k-points) on 16 vCPUs.", "Our DFT code, r²SCAN single point (12 atoms, 525 k-points): 37 s on 16 vCPUs (Intel Xeon).", "Together these used 27 vCPU-minutes."]}}